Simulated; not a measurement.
{"formula": "Ti4Ta2In", "space_group": "C2/m", "property": "plasma frequency and Fermi velocity", "method": {"name": "r²SCAN", "program": "The DFT code and BoltzTraP2 26.3.1", "known_error": "In our tests on 28 metals, its plasma frequencies missed the measured ones by 13% in the median and were mostly too high, most of all in the magnets Fe and FeSn, at 1.7 and 2.6 times the measured."}, "notes": ["BoltzTraP2 interpolated the bands from 3581 irreducible k-points. The sums over the Fermi surface are at 300 K, without spin–orbit coupling. The plasma frequency is Drude's, unscreened. All electrons are taken to have one mean free path λ, which isn't calculated. Correlations that make electrons heavier are left out.", "These are the figures of the magnetic order that is given, and can change much with that order.", "The remaining notes are on the crystal's structure and ground state.", "r²SCAN can give a metal moments that are too large, or that the real one lacks, and can choose the wrong order."], "values": {"plasma_frequency_eV": 2.75, "rms_fermi_velocity_1e5_m_per_s": 2.36, "resistivity_times_mean_free_path_1e-16_ohm_m2": 16.9, "lowest_plasma_frequency_eV": 1.99, "highest_plasma_frequency_eV": 3.3, "resistivity_times_mean_free_path_along_best_axis_1e-16_ohm_m2": 12.8, "resistivity_times_mean_free_path_along_worst_axis_1e-16_ohm_m2": 28.0, "spin_polarisation_of_current_percent": -15}, "structure": {"cell": {"a": 18.985, "b": 4.702, "c": 2.869, "beta": 95.05}, "sites": [["Ti", "4i", 0.1473, 0, 0.4337], ["Ti", "4i", 0.4247, 0, 0.3404], ["Ta", "4i", 0.2859, 0, 0.8594], ["In", "2a", 0, 0, 0]], "relaxed_in": "r²SCAN", "starting_structure": "a calculated one from the Alexandria database"}, "ground_state": {"method": "r²SCAN", "program": "dft", "energy_above_hull_meV_per_atom": 52, "magnetic_order": "ferromagnetic"}, "notes_on_the_results": {"notes": ["The plasma frequency is 3.30 eV along c, 2.79 along b and 1.99 normal to the bc plane, with a root mean square of 2.75.", "The resistivity times λ is 12.8 × 10⁻¹⁶ Ω m² at 2° from the normal to the ab plane, 15.6 along b and 28.0 at 2° from a, with a harmonic mean of 16.9.", "The mean plasma frequency is 1.79 eV for the majority spin and 2.08 eV for the minority spin, which add in squares. In these sums the two spins have 0.42 and 0.53 states per eV and atom, with root-mean-square velocities of 2.32 and 2.39 × 10⁵ m/s. With one relaxation time, the current's spin polarisation is 15%, in favour of the minority spin."]}, "run_times": {"this_property": ["r²SCAN single point with band energies, 11 runs (7 atoms, 784 k-points, spin-polarised): from 23 s (bands at 160 k-points) to 47 s (bands at 457 k-points) on 16 vCPUs, summing to 6.3 min.", "BoltzTraP2, band interpolation and Boltzmann transport, 3 runs (7 atoms): from 5 s (11 bands, 160 irreducible k-points) to 9 s (12 bands, 1,243 irreducible k-points) on 4 vCPUs (AMD EPYC), summing to 19 s.", "BoltzTraP2, band interpolation and Boltzmann transport (7 atoms, 12 bands, 3,581 irreducible k-points): 32 s on 32 vCPUs (AMD EPYC).", "Together these used 2.0 vCPU-hours."]}}